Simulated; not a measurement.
{"formula": "Sr3AgPtO6", "space_group": "R-3c", "property": "relaxed structure and formation energy", "method": {"name": "r²SCAN", "program": "our DFT code", "known_error": "On oxides and halides in our tests, it missed measured formation enthalpies by 0.07 eV per atom and volumes by 1% on average. Its competing phases and elements may have used any of our builds. Put on one zero, their energies agreed within 0.13 meV per atom in nine of ten, but about one magnetic run in fifty ended in another state."}, "notes": ["A learned potential took the relaxation's first steps, and DFT finished it. No distortion of lower symmetry was looked for, except any that an order of spins or orbitals brings, so the crystal may be unstable against one.", "The values with spin–orbit coupling rest on a further run, with no atom moved and the spins started along c. All the others leave it out. In our tests on six compounds, our DFT code and VASP differed by 0.01 eV per atom on average in the coupling's effect on the formation energy.", "The hull is built from a list of measured and predicted phases of these elements, in the same method. Most of those were relaxed by a learned potential and then loosely by DFT, which in a few left the potential's cell as it was.", "In our tests the cohesive energies of 22 transition metals missed by 0.4 eV per atom on average, and a compound carries its elements' errors in proportion.", "The states at the Fermi level are averaged over about 0.1 eV.", "The formation energy is relative to fcc Ag, fcc Sr (ferromagnetic in r²SCAN, unlike the real metal; the moments lower that metal by about 8 meV per Sr atom), fcc Pt and O₂ molecules.", "Our list of phases has no other structure of this formula, so none was compared.", "Without a U, r²SCAN can turn an insulating oxide or halide with moments into a metal.", "r²SCAN can give a metal moments that are too large, or that the real one lacks, and can choose the wrong order."], "caution": "Some of these results are doubtful; see the notes after them.", "values": {"formation_energy_eV_per_atom": -1.984, "energy_above_hull_meV_per_atom": 0, "cohesive_energy_eV_per_atom": 4.8, "band_gap_eV": 0.0, "states_at_fermi_level_per_eV_per_atom": 0.34, "unenhanced_sommerfeld_coefficient_mJ_per_K2_per_mol_of_atoms": 0.81, "density_g_per_cm3": 7.01, "volume_Å3_per_atom": 14.24, "magnetic_order": "antiferromagnetic", "kind_of_order_is_decided_in_this_method": false, "net_moment_μB_per_formula_unit": 0.0, "formation_energy_with_spin_orbit_eV_per_atom": -1.996, "band_gap_with_spin_orbit_eV": 0.0, "states_at_fermi_level_with_spin_orbit_per_eV_per_atom": 0.44, "dimensions_of_bonding": 3, "is_polar": false, "nearest_neighbours_Å": {"Pt–O": 2.01, "Ag–O": 2.41, "Sr–O": 2.55}, "neighbours": {"Ag": "6 O at 2.41 Å [distorted AgO₆ trigonal prism]", "Sr": "8 O at 2.55 to 2.73 Å", "Pt": "6 O at 2.01 Å [PtO₆ octahedron]", "O": "1 Pt at 2.01 Å, 1 Ag at 2.41 Å and 4 Sr at 2.55 to 2.73 Å"}, "shortest_distances_of_other_pairs_Å": {"Ag–Pt": 2.97, "Sr–Pt": 3.23, "Ag–Sr": 3.43, "Sr–Sr": 3.65}, "lowest_mixture_of_other_formulas": [{"formula": "Sr4PtO6", "space_group": "R-3c", "share_of_atoms": 0.556, "formation_energy_eV_per_atom": -2.488, "structure_is_from": "the Materials Project"}, {"formula": "SrAg3O4", "space_group": "Pm-3n", "share_of_atoms": 0.242, "formation_energy_eV_per_atom": -0.976, "structure_is_from": "OQMD"}, {"formula": "SrPtO3", "space_group": "Cmcm", "share_of_atoms": 0.202, "formation_energy_eV_per_atom": -1.721, "structure_is_by_analogy": true}], "energy_above_that_mixture_meV_per_atom": -17}, "structure": {"cell": {"a": 9.561, "c": 11.875}, "sites": [["Ag", "6a", 0, 0, 0.25], ["Sr", "18e", 0.3589, 0, 0.25], ["Pt", "6b", 0, 0, 0], ["O", "36f", 0.0213, 0.1794, 0.3998]], "relaxed_in": "r²SCAN", "before_relaxation": {"source": "a guess, made by putting other elements into another crystal's structure, and relaxing or resizing it with learned potentials", "space_group": "R-3c", "cell": {"a": 9.568, "c": 11.875}, "sites": [["Ag", "6a", 0, 0, 0.25], ["Sr", "18e", 0.3609, 0, 0.25], ["Pt", "6b", 0, 0, 0], ["O", "36f", 0.0214, 0.1791, 0.3993]]}}, "notes_on_the_results": {"notes": ["Through its 6 O, Ag shares faces with 2 Pt, edges with 9 Sr, and corners with 6 Sr. Through its 8 O, Sr shares faces with 4 Sr and 2 Pt, edges with 3 Ag and 4 Sr, and corners with 2 Ag, 4 Sr and 2 Pt. Through its 6 O, Pt shares faces with 2 Ag and 6 Sr, and corners with 6 Sr.", "The relaxed crystal is itself among the listed phases, one built by analogy with a form of Sr₃CuPtO₆.", "The magnetic order is undecided, since the lowest states are too close to rank with confidence.", "Its Fermi level lies about 0.3 eV below a gap of about 2.5 eV, with 4 holes between them for every 44 atoms.", "The moments vanish in a run with spin–orbit coupling, so the magnetic order that is given may exist only without it."]}, "run_times": {"relaxation_and_ground_state": ["The learned potential PET-MAD, first guess at the structure, which DFT may not use (22 atoms): 13 s on 4 vCPUs (Intel Xeon).", "Our DFT code, r²SCAN single point, 3 runs (22 atoms): from 16 s (108 k-points, light settings) to 23 s (54 k-points, spin-polarised, light settings) on 4 vCPUs (AMD EPYC), summing to 60 s.", "Our DFT code, r²SCAN single point, 17 runs (spin-polarised): from 8 s (22 atoms, 108 k-points, light settings) to 1.7 min (44 atoms, 250 k-points) on 16 vCPUs (AMD EPYC), summing to 8.9 min.", "Our DFT code, r²SCAN relaxation (22 atoms, 128 k-points, spin-polarised, 5 steps): 25 s on 16 vCPUs (AMD EPYC).", "Our DFT code, r²SCAN single point with band energies (44 atoms, 250 k-points, bands at 146 k-points, spin-polarised): 3.8 min on 16 vCPUs (AMD EPYC).", "Our DFT code, r²SCAN single point with density of states (44 atoms, 36 k-points, 288-point k-mesh for the density of states, spin-polarised): 2.0 min on 16 vCPUs (AMD EPYC).", "Our DFT code, r²SCAN+SOC single point with density of states (44 atoms, 36 k-points, 288-point k-mesh for the density of states): 46 min on 16 vCPUs (AMD EPYC).", "Our DFT code, r²SCAN+SOC single point with density of states (44 atoms, 36 k-points, 288-point k-mesh for the density of states): 7.1 min on 16 vCPUs (AMD EPYC).", "Together these used 18 vCPU-hours."]}}